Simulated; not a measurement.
{"formula": "Ni4Rh5", "space_group": "I4/mmm", "property": "optical response and colour of a metal", "method": {"name": "r²SCAN", "program": "dft", "known_error": "In our tests on 21 metals, its reflectance near 633 nm missed the measured one by 4 percentage points in the median, but by 19 to 28 in copper, TiN and AuAl₂, and in an earlier test by 38 in VN."}, "notes": ["The spectrum is that of independent particles, without local fields or spin–orbit coupling. The free electrons' damping isn't calculated, but taken as 0.1 eV. The transitions between bands are smeared by 0.1 eV, and their lifetimes, which would smooth peaks and dips, are left out.", "A reflectance is a flat surface's at normal incidence, and the colour is that of its mirror reflection in daylight. They and ε are means over polarisations. The film is free-standing and has that mean ε, and the sunlight is AM1.5G. The sphere is far smaller than the wavelength, and a value for a range is a mean over photon energy.", "These are the figures of the magnetic order that is given, and can change much with that order. The plasma energy and colour can be far off if the moments are false.", "The lowest plasmon is taken as the first energy at which ε₁ rises through zero with an ε₂ under 2, or under 5 if that zero is sharp. The strongest peak of energy loss can lie far higher. Over 8 eV ε₁ often grazes zero, so the plasmon can be many eV wide, and another zero could have counted. Its energy hasn't been tested against measurement.", "The remaining notes are on the crystal's structure and ground state.", "r²SCAN can give a metal moments that are too large, or that the real one lacks, and can choose the wrong order."], "caution": "The crystal's structure or ground state is in some doubt; see the notes after the results.", "values": {"unscreened_plasma_energy_of_free_electrons_eV": 5.1, "least_unscreened_plasma_energy_over_polarisations_eV": 5.01, "polarisation_of_plasmon_and_onset": "none, as they are those of the mean ε", "lowest_plasmon_eV": 8.52, "interband_onset_eV": null, "reflectance_percent": {"450 nm": 70, "550 nm": 73, "633 nm": 73, "650 nm": 73}, "permittivity_at_633_nm": {"ε1": -20, "ε2": 31}, "interband_ε2": {"0.5 eV": 179, "0.75 eV": 94, "1 eV": 63, "1.25 eV": 53, "1.5 eV": 42, "2 eV": 30, "3 eV": 16, "5 eV": 4.9}, "plasmonic_quality_−ε1/ε2_at_633_nm": 0.63, "colour_CIELAB": {"L*": 88, "a*": -1, "b*": 2, "C*": 2}, "sunlight_absorbed_by_an_opaque_piece_percent": 24, "daylight_through_a_10_nm_film_percent": 13, "width_of_hyperbolic_range_eV": 0.0, "absorption_of_a_small_sphere_in_water_um2_per_um3": {"400 to 700 nm": 9.2, "700 to 1350 nm": 2.4}, "mean_interband_ε2_from_800_to_2500_nm": 77}, "structure": {"cell": {"a": 7.855, "c": 3.674}, "sites": [["Ni", "8h", 0.3329, 0.3329, 0], ["Rh", "2a", 0, 0, 0], ["Rh", "8i", 0.3297, 0, 0]], "relaxed_in": "r²SCAN", "starting_structure": "a calculated one from the Alexandria database"}, "ground_state": {"method": "r²SCAN", "program": "dft", "energy_above_hull_meV_per_atom": 35, "magnetic_order": "ferromagnetic"}, "notes_on_the_results": {"notes": ["The free electrons' plasma energy is 5.10 eV (5.0 across c and 5.3 along c). With the transitions between bands, the lowest plasmon lies at 8.52 eV, where the mean ε₁ rises through zero and ε₂, with the free electrons' part, is 1.9.", "The mean ε₂ of the transitions between bands is already over 1 at 0.3 eV, the lowest energy that is looked at, so no onset is given. A clear window, in which it stays under 1 just above the plasmon, is looked for only where the plasmon lies under 5 eV.", "The absorption of a small sphere of it in water has no strong, clear peak between 0.5 and 5 eV, but rises to 104 μm² per μm³ by 5 eV. The sphere's plasmon needs ε₁ near −3.5 and a small ε₂.", "The remaining notes are on the crystal's structure and ground state.", "The ground state leaves out spin–orbit coupling, which is strong on Rh, and can change or remove the moments, and with them the order and any gap."]}, "run_times": {"this_property": ["r²SCAN single point with independent-particle optics (9 atoms, 1,029 k-points, 168 bands, k·p interpolation between the k-points, spin-polarised): 2.6 min on 16 vCPUs (Intel Xeon)."]}}